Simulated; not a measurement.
{"formula": "SrFe2Rh3", "space_group": "P6/mmm", "property": "electric field gradients and quadrupole couplings", "method": {"name": "r²SCAN", "program": "dft", "known_error": "In our tests on 74 crystals, none a known magnet or with a U, 83 quadrupole couplings lay typically 10% from the measured ones, but small ones can be far off, and in four salts with nearly degenerate d orbitals Fe's Mössbauer splittings were mostly 1.6 to 3 times too large."}, "notes": ["The gradients are for atoms at rest. Vzz is the tensor's principal value of largest size. A coupling is the size of eQVzz/h, for the isotope's tabulated quadrupole moment Q (Stone, IAEA, INDC(NDS)-0833, 2021).", "The gradients are those of the magnetic state, whose order, uneven filling of the orbitals or slight distortion can give a site a gradient or an asymmetry that the structure's symmetry forbids. Where it makes a site's atoms differ, the largest is given. An NQR line leaves out the hyperfine field of that order, which would split it.", "The remaining notes are on the crystal's structure and ground state.", "r²SCAN puts the magnetic metals Cr, Fe and Co too low in energy beside many of their compounds, so one that has been made can seem unstable, most of all where that element is among its competing phases.", "r²SCAN can give a metal moments that are too large, or that the real one lacks, and can choose the wrong order."], "caution": "Some of these results are doubtful; see the notes after them.", "structure": {"cell": {"a": 5.567, "c": 3.855}, "sites": [["Sr", "1a", 0, 0, 0], ["Fe", "2c", "1/3", "2/3", 0], ["Rh", "3g", 0.5, 0, 0.5]], "relaxed_in": "r²SCAN", "starting_structure": "a calculated one from the Alexandria database"}, "values": {"sites": {"Sr": {"Vzz_1e21_V_per_m2": 3.97, "asymmetry": 0.0, "Vzz_axis": "along c", "isotope": "87Sr", "quadrupole_coupling_size_MHz": 29.3, "highest_NQR_line_MHz": 4.88}, "Fe": {"Vzz_1e21_V_per_m2": -5.06, "asymmetry": 0.0}, "Rh": {"Vzz_1e21_V_per_m2": -4.27, "asymmetry": 0.9}}}, "ground_state": {"method": "r²SCAN", "program": "dft", "energy_above_hull_meV_per_atom": 92, "magnetic_order": "ferromagnetic"}, "notes_on_the_results": {"notes": ["At Fe and Rh, a coarser mesh of k-points may change the gradient by up to a quarter, or by 0.04 × 10²¹ V/m² where it is small.", "Where the asymmetry is near 1, Vzz's sign and axis say little."]}, "run_times": {"this_property": ["r²SCAN single point with electric field gradients, 2 runs (6 atoms, spin-polarised): 28 s (2,448 k-points) and 46 s (4,725 k-points) on 16 vCPUs (AMD EPYC)."]}}